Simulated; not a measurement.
{"formula": "PtV2Te6", "space_group": "C2/m", "property": "altermagnetism and spin splitting", "method": {"name": "r²SCAN+rVV10", "program": "dft", "known_error": "Its classing of a given order agreed with a second analysis for all 137 antiferromagnets in our tests, so it is as sure as the calculated order and structure."}, "notes": ["The values leave out spin–orbit coupling.", "The remaining notes are on the crystal's structure and ground state.", "r²SCAN+rVV10 can give a metal moments that are too large, or that the real one lacks, and can choose the wrong order."], "structure": {"cell": {"a": 13.852, "b": 3.867, "c": 9.032, "beta": 104.07}, "sites": [["Pt", "2a", 0, 0, 0], ["V", "4i", 0.3151, 0, 0.6381], ["Te", "4i", 0.0398, 0, 0.3079], ["Te", "4i", 0.3196, 0, 0.3468], ["Te", "4i", 0.3617, 0, 0.9526]], "relaxed_in": "r²SCAN+rVV10", "starting_structure": "a calculated one from the Alexandria database"}, "values": {"is_altermagnet": false, "largest_spin_moment_within_a_sphere_μB": 1.79}, "ground_state": {"method": "r²SCAN+rVV10", "program": "dft", "energy_above_hull_meV_per_atom": 67, "magnetic_order": "antiferromagnetic"}, "notes_on_the_results": {"notes": ["In the calculated order, spins are parallel out to 7.19 Å, and opposed in all of the V–V pairs at 7.26 Å and in none at 7.32 Å. The real crystal's pattern can be another.", "It isn't an altermagnet, since a translation takes one spin's atoms to the other's, which makes the two spins' bands the same at every k-point. None of the orders that were searched is one."]}}